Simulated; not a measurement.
{"formula": "SrZnAs2O7", "space_group": "P2_1/c", "property": "Seebeck coefficient against doping and temperature", "of": {"carriers": "holes"}, "method": {"name": "Boltzmann equation at a constant relaxation time, on r²SCAN's bands with spin–orbit coupling", "program": "The DFT code and BoltzTraP2 26.3.1", "known_error": "In our only tests with gaps over 1 eV in r²SCAN, on three oxides and TiCoSb, whose gaps reach 2.2 eV, it fell short of all 14 measured coefficients, typically by a third. Our checks add no k-points between the lines that a note describes, so a value can occasionally be off by several times what they show, above all where many bands cross near an edge, as in a supercell."}, "notes": ["Each mass is that of one parabolic band with as many holes and the same conductivity or Seebeck coefficient.", "The values without an axis are for grains of all orientations side by side. In so low a symmetry the axes are the conductivity's principal ones, which are found anew at each doping and temperature.", "While one sign of carrier conducts, the coefficient depends on how the relaxation time changes with energy, and not on its length. The second set of values has scattering in proportion to the density of states, which in doped crystals missed measurements by more, nearly always falling short, and sometimes had the wrong sign.", "Doping only moves the Fermi level in the static crystal's bands, which is crude at 10²¹ per cm³. Phonon drag and polarons are left out, and whether the crystal can be so doped or so heated isn't calculated.", "The remaining notes are on the crystal's structure and ground state.", "The gap in r²SCAN is typically 20 to 30% too narrow, by our tests."], "caution": "Some of these results are doubtful; see the notes after them.", "values": {"net_doping_per_cm3": [1e+18, 1e+19, 1e+20, 1e+21], "seebeck_coefficient_microvolt_per_K": {"300 K": [755, 557, 359, 164], "600 K": [808, 609, 411, 212], "900 K": [833, 635, 436, 236]}, "seebeck_coefficient_with_scattering_by_density_of_states_microvolt_per_K": {"300 K": [719, 521, 324, 146], "600 K": [808, 609, 411, 218], "900 K": [837, 639, 440, 242]}, "seebeck_coefficient_by_axis_microvolt_per_K": {"best conducting": {"300 K": [754, 556, 358, 170], "600 K": [809, 611, 412, 214], "900 K": [833, 634, 436, 236]}, "second": {"300 K": [766, 568, 370, 165], "600 K": [804, 606, 407, 206], "900 K": [825, 627, 428, 227]}, "third": {"300 K": [735, 536, 339, 151], "600 K": [811, 612, 414, 219], "900 K": [850, 652, 453, 257]}}, "conductivity_over_relaxation_time_1e18_per_ohm_m_s": {"300 K": [0.002, 0.02, 0.2, 1.7], "600 K": [0.0014, 0.014, 0.14, 1.3], "900 K": [0.0011, 0.011, 0.11, 1.0]}, "conductivity_over_relaxation_time_by_axis_1e18_per_ohm_m_s": {"best conducting": {"300 K": [0.0025, 0.025, 0.24, 2.2], "600 K": [0.0017, 0.017, 0.17, 1.6], "900 K": [0.0014, 0.014, 0.14, 1.3]}, "second": {"300 K": [0.0024, 0.024, 0.23, 2.2], "600 K": [0.0017, 0.017, 0.17, 1.5], "900 K": [0.0013, 0.013, 0.13, 1.2]}, "third": {"300 K": [0.0011, 0.011, 0.11, 0.9], "600 K": [0.00073, 0.0073, 0.073, 0.67], "900 K": [0.00062, 0.0062, 0.061, 0.59]}}, "fermi_level_below_the_valence_band_top_eV": {"300 K": [-0.17, -0.11, -0.05, 0.01], "600 K": [-0.4, -0.28, -0.16, -0.03], "900 K": [-0.63, -0.45, -0.27, -0.09]}, "conductivity_mass_in_electron_masses": {"300 K": [14, 14, 14, 16], "600 K": [21, 21, 21, 22], "900 K": [26, 26, 26, 27]}, "seebeck_mass_in_electron_masses": {"300 K": [7.6, 7.6, 7.5, 7.0], "600 K": [5.7, 5.7, 5.7, 5.3], "900 K": [4.6, 4.6, 4.6, 4.4]}, "highest_power_factor_over_relaxation_time_1e10_W_per_m_K2_s": {"300 K": 4.8, "600 K": 5.7, "900 K": 5.8}, "doping_at_that_power_factor_per_cm3": {"300 K": 8e+20, "600 K": 1e+21, "900 K": 1e+21}, "seebeck_coefficient_at_that_power_factor_microvolt_per_K": {"300 K": 184, "600 K": 212, "900 K": 236}, "gap_of_these_bands_eV": 3.79}, "structure": {"cell": {"a": 5.528, "b": 8.341, "c": 14.142, "beta": 111.89}, "sites": [["Sr", "4e", 0.0098, 0.17, 0.2185], ["Zn", "4e", 0.2719, 0.6437, 0.6099], ["As", "4e", 0.3417, 0.1941, 0.0142], ["As", "4e", 0.4166, 0.0233, 0.6616], ["O", "4e", 0.0979, 0.1725, 0.9009], ["O", "4e", 0.1737, 0.0463, 0.7023], ["O", "4e", 0.279, 0.0984, 0.1076], ["O", "4e", 0.3086, 0.6178, 0.7661], ["O", "4e", 0.3172, 0.1005, 0.5376], ["O", "4e", 0.3516, 0.6551, 0.4757], ["O", "4e", 0.4984, 0.1669, 0.3472]], "relaxed_in": "r²SCAN", "starting_structure": "a calculated one from the Materials Cloud three-dimensional crystals database, as copied in the data set Massive Atomic Diversity"}, "ground_state": {"method": "r²SCAN", "program": "dft", "energy_above_hull_meV_per_atom": 0, "magnetic_order": "none"}, "notes_on_the_results": {"notes": ["The holes are so heavy that they may hop rather than move in bands, which the calculation assumes.", "The bands have a gap of 3.79 eV, against a gap of 3.79 eV without spin–orbit coupling.", "The sums count the calculated bands' states within 1.2 eV of the band edges, with BoltzTraP2's limit on the Fermi function's argument (fd._FD_XMAX) set to 60. For the second set, our script finds the mean squared velocity at each energy in bins of 0.005 meV, on up to eight randomly shifted k-meshes.", "BoltzTraP2 interpolated the bands from 495 k-points that symmetry leaves distinct, and misses further points near the edges by about 1 meV. The crystal's lattice planes lie up to 13.1 Å apart, so each k-point near a band edge was put on a line of 16 across the zone, at right angles to those planes. As a check, the sums were repeated with lines of half as many, and with a Fourier series that is smoother from one line to the next, each time with other random shifts. That changes the given tables of Seebeck coefficients and conductivities by 4% or less, with a coefficient's size taken as at least 86 μV/K and at most 500.", "The highest power factor is sought among the dopings of 10¹⁷ to 10²¹ per cm³ that give the coefficient the carriers' own sign, and leave the Fermi level within 0.5 eV of the gap. At 600 and 900 K it is still rising at one of those limits."]}, "run_times": {"this_property": ["r²SCAN+SOC single point with band energies, 3 runs (44 atoms, 16 k-points): from 78 s (bands at 22 k-points) to 3.5 min (bands at 60 k-points) on 16 vCPUs (Intel Xeon), summing to 8.1 min.", "r²SCAN+SOC single point with band energies, 4 runs (44 atoms, 16 k-points): from 7.3 min to 16 min (both of those: bands at 98 k-points) on 16 vCPUs (Intel Xeon), summing to 40 min.", "BoltzTraP2, band interpolation and Boltzmann transport, 3 runs (44 atoms, 30 bands): from 17 s (251 irreducible k-points) to 28 s (495 irreducible k-points) on 4 vCPUs (AMD EPYC), summing to 69 s.", "Together these used 13 vCPU-hours."]}}